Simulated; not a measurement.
{"formula": "BaZnCm2S5", "space_group": "I4/mcm", "property": "relaxed structure and formation energy", "method": {"name": "r²SCAN", "program": "dft", "known_error": "On compounds of Pa to Cm in our tests, with or without rVV10, it missed over 50 measured formation enthalpies by 0.07 to 0.08 eV per atom and 147 volumes by 2.2% on average."}, "notes": ["DFT took every step of the relaxation. No distortion of lower symmetry was looked for, except any that an order of spins or orbitals brings, so the crystal may be unstable against one.", "The values with spin–orbit coupling rest on a further run, with no atom moved and the spins started along c. All the others leave it out. With Pa to Cm we haven't tested the coupling's effect on the formation energy against measurement, and it can differ much between functionals and between programs.", "The hull is built from a list of measured and predicted phases of these elements, in the same method. Most of those were relaxed by a learned potential and then loosely by DFT, which in a few left the potential's cell as it was.", "In our tests the cohesive energies of Th to Cm missed by up to 1 eV per atom.", "The density takes Cm's mass number as 247.", "A label such as S1 counts that element's sites, in the structure's order.", "Our list of phases has no other structure of this formula, so none was compared.", "Nearly all the compounds of Cm from which the hull is built are copies of like elements' compounds, so a missing competing phase is likelier than usual.", "Curium has no stable isotope, so this crystal is radioactive.", "The gap in r²SCAN is typically 20 to 30% too narrow, by our tests.", "r²SCAN can choose the wrong magnetic order, or give one to a crystal that really has none."], "values": {"formation_energy_eV_per_atom": -2.022, "energy_above_hull_meV_per_atom": 34, "cohesive_energy_eV_per_atom": 4.89, "band_gap_eV": 1.82, "gap_is_direct": true, "least_direct_gap_eV": 1.82, "density_g_per_cm3": 6.87, "volume_Å3_per_atom": 23.0, "magnetic_order": "antiferromagnetic", "kind_of_order_is_decided_in_this_method": true, "net_moment_μB_per_formula_unit": 0.0, "formation_energy_with_spin_orbit_eV_per_atom": -2.007, "band_gap_with_spin_orbit_eV": 1.78, "dimensions_of_bonding": 3, "is_polar": false, "nearest_neighbours_Å": {"Zn–S": 2.29, "Cm–S": 2.76, "Ba–S": 3.37}, "neighbours": {"Ba": "10 S (8 at 3.37 and 2 at 3.40 Å)", "Zn": "4 S at 2.29 Å [ZnS₄ tetrahedron, angles 92 to 119°]", "Cm": "8 S (2 at 2.76, 2 at 2.92 and 4 at 3.03 Å)", "S1": "4 Cm at 2.92 Å and 2 Ba at 3.40 Å", "S2": "1 Zn at 2.29 Å, 3 Cm (1 at 2.76 and 2 at 3.03 Å) and 2 Ba at 3.37 Å"}, "shortest_distances_of_other_pairs_Å": {"Cm–Cm": 3.58, "Zn–Cm": 3.84, "Ba–Zn": 3.9}, "lowest_mixture_of_other_formulas": [{"formula": "BaCm2S4", "space_group": "Pnma", "share_of_atoms": 0.778, "formation_energy_eV_per_atom": -2.363, "structure_is_by_analogy": true}, {"formula": "ZnS", "space_group": "F-43m", "share_of_atoms": 0.222, "formation_energy_eV_per_atom": -0.982, "structure_is_from": "the Materials Project"}], "energy_above_that_mixture_meV_per_atom": 34}, "structure": {"cell": {"a": 7.805, "c": 13.593}, "sites": [["Ba", "4a", 0, 0, 0.25], ["Zn", "4b", 0, 0.5, 0.25], ["Cm", "8h", 0.1623, 0.6623, 0], ["S", "4c", 0, 0, 0], ["S", "16l", 0.1495, 0.6495, 0.3668]], "relaxed_in": "r²SCAN", "before_relaxation": {"source": "a guess, made by putting other elements into another crystal's structure, with its cell estimated from like compounds, by learned potentials and a fit to DFT's volumes", "space_group": "I4/mcm", "cell": {"a": 7.832, "c": 13.516}, "sites": [["Ba", "4a", 0, 0, 0.25], ["Zn", "4b", 0, 0.5, 0.25], ["Cm", "8h", 0.1615, 0.6615, 0], ["S", "4c", 0, 0, 0], ["S", "16l", 0.1481, 0.6481, 0.3683]]}}, "notes_on_the_results": {"notes": ["Through its 10 S, Ba shares faces with 8 Cm, edges with 4 Ba and 4 Zn, and corners with 2 Ba and 8 Cm. Through its 4 S, Zn shares edges with 4 Ba and 4 Cm, and corners with 4 Cm. Through its 8 S, Cm shares faces with 4 Ba and 5 Cm, edges with 2 Zn, and corners with 4 Ba, 2 Zn and 2 Cm.", "The formation energy is relative to bcc Ba, hcp Zn, antiferromagnetic distorted double hcp Cm and orthorhombic S₈.", "The relaxed crystal is itself among the listed phases, one built by analogy with a form of BaPr₂ZnS₅.", "The band gap is direct, at the zone-boundary point k = (0, 0, 1). Here k is in the reciprocal axes of the conventional cell."]}, "run_times": {"relaxation_and_ground_state": ["r²SCAN single point, 8 runs (spin-polarised): from 36 s (18 atoms, 3×3×3 k-mesh, light settings) to 79 s (36 atoms, 16 k-points, light settings) on 4 vCPUs (Intel Xeon), summing to 7.4 min.", "r²SCAN single point, 5 runs (spin-polarised): from 36 s (18 atoms, 5×5×5 k-mesh) to 61 s (36 atoms, 16 k-points, light settings) on 16 vCPUs (Intel Xeon), summing to 3.6 min.", "r²SCAN relaxation (18 atoms, 3×3×3 k-mesh, spin-polarised, 6 steps): 49 s on 16 vCPUs (Intel Xeon).", "r²SCAN single point with band energies, 4 runs (18 atoms, spin-polarised): from 21 s (16 k-points, bands at 12 k-points) to 62 s (5×5×5 k-mesh, bands at 57 k-points) on 16 vCPUs (Intel Xeon), summing to 3.0 min.", "r²SCAN+SOC single point with band energies (18 atoms, 16 k-points, bands at 12 k-points): 2.2 min on 16 vCPUs (Intel Xeon).", "Together these used 3.1 vCPU-hours."]}}